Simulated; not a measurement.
{"formula": "MgMoO4", "space_group": "Cmcm", "property": "relaxed structure and formation energy", "method": {"name": "r²SCAN", "program": "dft", "known_error": "On oxides and halides in our tests, it missed measured formation enthalpies by 0.07 eV per atom and volumes by 1% on average. Its competing phases and elements may have used any of our builds. Put on one zero, their energies agreed within 0.13 meV per atom in nine of ten, but about one magnetic run in fifty ended in another state."}, "notes": ["A learned potential took the relaxation's first steps, and DFT finished it. No distortion of lower symmetry was looked for, except any that an order of spins or orbitals brings, so the crystal may be unstable against one.", "The hull is built from a list of measured and predicted phases of these elements, in the same method. Most of those were relaxed by a learned potential and then loosely by DFT, which in a few left the potential's cell as it was.", "In our tests the cohesive energies of 22 transition metals missed by 0.4 eV per atom on average, and a compound carries its elements' errors in proportion.", "A label such as O1 counts that element's sites, in the structure's order.", "The formation energy is relative to hcp Mg, bcc Mo and O₂ molecules.", "In a wide-gap oxide of Ti, V, Nb, Ta, Mo or W, the gap in r²SCAN is typically 0 to 15% below the measured edge of absorption, by our tests."], "values": {"formation_energy_eV_per_atom": -2.484, "energy_above_hull_meV_per_atom": 8, "cohesive_energy_eV_per_atom": 5.6, "band_gap_eV": 4.33, "gap_is_direct": false, "least_direct_gap_eV": 4.37, "density_g_per_cm3": 3.9, "volume_Å3_per_atom": 13.08, "magnetic_order": "none", "dimensions_of_bonding": 3, "is_polar": false, "nearest_neighbours_Å": {"Mo–O": 1.73, "Mg–O": 2.06}, "neighbours": {"Mg": "6 O (2 at 2.06 and 4 at 2.12 Å) [MgO₆ octahedron, angles 82 to 98°]", "Mo": "4 O (2 at 1.73 and 2 at 1.81 Å) [MoO₄ tetrahedron]", "O1": "1 Mo at 1.73 Å and 1 Mg at 2.06 Å", "O2": "1 Mo at 1.81 Å and 2 Mg at 2.12 Å"}, "shortest_distances_of_other_pairs_Å": {"Mg–Mg": 3.18, "Mg–Mo": 3.46}, "lowest_mixture_of_other_formulas": [{"formula": "Mg3Mo2O9", "space_group": "P2_1/m", "share_of_atoms": 0.583, "formation_energy_eV_per_atom": -2.539, "structure_is_by_analogy": true}, {"formula": "MgMo2O7", "space_group": "P2_1/c", "share_of_atoms": 0.417, "formation_energy_eV_per_atom": -2.317, "structure_is_from": "the Materials Project"}], "energy_above_that_mixture_meV_per_atom": -38}, "measured": ["Measured on MgMoO4 (C2/m): band gap 4.97 eV (single crystal, optical absorption edge).", "Measured on MgMoO4 (C2/m): formation enthalpy -1400 kJ/mol (298 K, Kubaschewski's thermochemical tables).", "Measured on MgMoO4 (C2/m): formation enthalpy -341.2 kcal/mol, or -2.466 eV/atom (298 K, EMF).", "Measured on MgMoO4 (C2/m): formation enthalpy -329.9 kcal/mol (298 K).", "Measured on MgMoO4 (C2/m): optical gap 4.97 eV (the energy at which the edge's Urbach tails converge, from 100 to 500 K, by optical absorption, on a single crystal).", "Measured on MgMoO4 (C2/m): volume 13.23 Å³/atom (293 K, diffraction)."], "structure": {"cell": {"a": 5.738, "b": 8.616, "c": 6.351}, "sites": [["Mg", "4a", 0, 0, 0], ["Mo", "4c", 0, 0.3562, 0.25], ["O", "8f", 0, 0.2376, 0.0296], ["O", "8g", 0.2421, 0.9763, 0.25]], "relaxed_in": "r²SCAN", "before_relaxation": {"source": "a calculated one from the Open Quantum Materials Database", "space_group": "Cmcm", "cell": {"a": 5.718, "b": 8.463, "c": 6.212}, "sites": [["Mg", "4a", 0, 0, 0], ["Mo", "4c", 0, 0.3607, 0.25], ["O", "8f", 0, 0.2412, 0.0192], ["O", "8g", 0.2411, 0.985, 0.25]]}}, "notes_on_the_results": {"notes": ["Through its 6 O, Mg shares edges with 2 Mg, and corners with 6 Mo. Through its 4 O, Mo shares corners with 6 Mg.", "The crystal lies 8 meV per atom above another structure of this formula, a measured one (COD 2300504) in space group C2/m. That structure has a formation energy of −2.492 eV per atom and 13.4 Å³ per atom, and is listed with 24 atoms in its primitive cell. On its own mesh of k-points, that structure's gap is 4.1 eV in r²SCAN.", "The relaxed crystal is itself among the listed phases, one built by analogy with a form of MgCrO₄.", "No moments survive from a start with parallel spins.", "The band gap is indirect, from the zone-boundary point k = (0, 1, 0) to Γ. The least direct gap lies at the zone-boundary point k = (0, 1, 0). Here k is in the reciprocal axes of the conventional cell."]}, "run_times": {"relaxation_and_ground_state": ["The learned potential PET-MAD, first guess at the structure, which DFT may not use (12 atoms): 13 s on 4 vCPUs (AMD EPYC).", "r²SCAN single point, 2 runs (12 atoms): 9 s (240 k-points) and 13 s (60 k-points, spin-polarised) on 4 vCPUs (AMD EPYC).", "r²SCAN relaxation (12 atoms, 60 k-points, 5 steps): 11 s on 4 vCPUs (AMD EPYC).", "r²SCAN single point with band energies, 2 runs (12 atoms, 60 k-points): 7 s (bands at 15 k-points) and 13 s (bands at 91 k-points) on 4 vCPUs (AMD EPYC).", "Together these used 4.4 vCPU-minutes."]}}